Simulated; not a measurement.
{"formula": "BaZr2F10", "space_group": "C2/c", "property": "point defect", "of": {"defect": "interstitial H"}, "method": {"name": "DD-RSH-CAM supercell at one k-point, with the atoms held where r²SCAN left them after a search in PBEsol, and corrected for its size", "program": "VASP 6.6.1, with our DFT code for the band gap and the permittivities, and pydefect 0.10.1 for the correction", "known_error": "Hydrogen's levels were 0.13 eV from measured ones on average in eight semiconductors, though in wide gaps it came out deep where a shallow state is also seen."}, "notes": ["Charges from +1 to −1 were calculated, in a supercell of 78 atoms whose images lie 11.5 Å apart. There, at one mean-value k-point, away from Γ, VASP relaxed eleven defect structures with PBEsol, and then, with r²SCAN, the best at each charge that the defect held. A relaxation stops, often at its first step in the second functional, once it is predicted to gain under 4 meV more in the first or 8 meV in the second, and that gain is counted. One that runs out of steps may have up to 50 meV left. The size correction (after Kumagai and Oba) uses a static permittivity of 7.5 to 8.8 by axis.", "VASP then ran DD-RSH-CAM on three of the defect's structures and on the perfect cell, with the atoms held. Those are the states that were stable in r²SCAN or might become so, and the hybrid hasn't tested any other charge. The valence-band top is the perfect cell's highest level, moved by r²SCAN's step from its k-point to the true top, and the gap of 12.3 eV is DD-RSH-CAM's by our DFT code. DD-RSH-CAM's share of exact exchange falls from 100% at short range to 43% at long range, which is the inverse of the crystal's electronic permittivity, and is half way between at 0.3 Å. Where a band edge is made of d levels whose shell isn't full, DD-RSH-CAM's gap can be far too wide: by 1 to 3 eV in the monoxides from MnO to NiO (Liu et al., 2020, J. Phys.: Condens. Matter 32, 015502). In our tests it is 0.7 eV too wide in TiO₂, whose shell is empty, and in LiCoO₂, whose cobalt has no moment, it is 6.5 eV where HSE06 gives 4.2.", "Only its likeliest places were calculated, so a lower one may have been missed. Only the nearest neighbours are listed, so longer bonds may be left out.", "The remaining notes are on the crystal's structure and ground state.", "The gap of a halide in r²SCAN is typically 25 to 35% too narrow, by our tests."], "values": {"host_band_gap_eV": 12.27, "stable_charges": [1, -1], "transition_levels": [{"charges": "+1/-1", "above_valence_band_eV": 8.94, "below_conduction_band_eV": 3.33}]}, "structure": {"cell": {"a": 6.074, "b": 15.644, "c": 8.779, "beta": 106.65}, "sites": [["Ba", "4e", 0, 0.0699, 0.25], ["Zr", "8f", 0.1874, 0.3447, 0.0972], ["F", "4e", 0, 0.2988, 0.25], ["F", "4e", 0, 0.7987, 0.25], ["F", "8f", 0.1121, 0.3602, 0.5636], ["F", "8f", 0.1487, 0.2068, 0.0701], ["F", "8f", 0.194, 0.0552, 1.0001], ["F", "8f", 0.2412, 0.4328, 0.2663]], "relaxed_in": "r²SCAN", "starting_structure": "a measured one from the Crystallography Open Database"}, "ground_state": {"method": "r²SCAN", "program": "our DFT code", "energy_above_hull_meV_per_atom": 14, "magnetic_order": "none"}, "notes_on_the_results": {"notes": ["As the Fermi level rises through the gap, the defect's charge goes from +1 to −1. (+1/−1) lies 8.94 eV above the valence-band top and 3.33 eV below the conduction-band bottom. It takes more than one electron at once (negative U), and there the charge 0 lies 1.71 eV higher.", "Counting from the valence-band top, the study from r²SCAN's energies, in HSE06's gap of 8.3 eV, has (+1/−1) at 6.00 eV. That puts (+1/−1) 2.29 eV below HSE06's conduction-band bottom.", "At a charge of +1, it has 2 F at 1.06 to 1.26 Å, and one F atom has moved 0.7 Å towards it. At a charge of −1, it has 2 Zr at 2.04 to 2.06 Å, 3 F at 2.16 to 2.35 Å and 1 Ba at 2.86 Å, and one F atom has moved 1.0 Å away from it."]}, "run_times": {"this_property": ["Our DFT code, r²SCAN DFPT permittivity and Born charges with their ground state (26 atoms, 24 k-points, further k-points of its own for the field's response): 17 s on 16 vCPUs (AMD EPYC).", "Our DFT code, RPA@r²SCAN dielectric matrix at one q-point with its ground state (26 atoms, 3 k-points, 1,667 empty bands, 150 eV screening cutoff): 61 s on 16 vCPUs (AMD EPYC).", "Our DFT code, DD-RSH-CAM single point (26 atoms, 12 k-points): 74 s on 16 vCPUs (AMD EPYC).", "Our DFT code, DD-RSH-CAM's screened stand-in single point with band energies (26 atoms, 12 k-points, bands at 2 k-points): 1.7 min on 16 vCPUs (AMD EPYC).", "Our DFT code, r²SCAN single point (26 atoms, 24 k-points): 19 s on 4 vCPUs (AMD EPYC).", "Our DFT code, HSE06 single point with band energies (26 atoms, 12 k-points, bands at 2 k-points): 95 s on 16 vCPUs (AMD EPYC).", "Our DFT code, r²SCAN single point with band energies (26 atoms, 60 k-points, bands at 4 k-points): 10 s on 16 vCPUs (AMD EPYC).", "Our DFT code, r²SCAN DFPT Γ-point phonons, permittivity and Born charges with their ground state (26 atoms, 24 k-points, further k-points of its own for the field's response): 78 s on 16 vCPUs (AMD EPYC).", "pydefect, finite-size charge corrections, 13 runs: 2 s each on 4 vCPUs, summing to 26 s.", "Its runs, timed or not, include those on the perfect crystal, and the semilocal search for the defect's structures."]}}